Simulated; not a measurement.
{"step": "Al(CH3)3* + MoBr4* → Al(CH3)3Br* + MoBr3*", "face": "Mo(110)", "about": "Part of a network of reactions for the thermal atomic layer deposition of Mo on itself. The slab was cut from the crystal at rev-vdW-DF2's lattice (a = 3.149 Å), and is 6.7 Å thick, with its lowest 50% of atoms held. In rev-vdW-DF2's tests of this slab with Cl, CO and an adatom, a finer k-mesh than the energies' moved an energy of adsorption by up to 0.03 eV (1.5%), a wider cell (where the site was the same) by 0.02 eV (0.8%), and more held layers by 0.02 eV (0.9%), where the percentages are of those energies' mean size. ", "method": "Plane-wave PAW DFT in our DFT code. rev-vdW-DF2 made the structures and vibrations, from starts that learned potentials proposed, and r²SCAN+rVV10, optB88-vdW and RPBE are single points on those structures. optB88-vdW is close kin to rev-vdW-DF2, so their agreement shows little, and RPBE has no dispersion, so it binds large fragments too weakly. A star marks what is adsorbed. Each fragment is alone in its cell on a clean face, where a film that grows is crowded and rough. Energies are electronic, with no zero-point energy unless they say so. The slab is Mo64, with its lowest 32 atoms held, in a cell of 1.12 nm² by 25 Å, with a dipole correction. Its k-mesh is 2×2 shifted for structures and 3×3 for energies, which are extrapolated from a Gaussian smearing of 0.2 eV. Each energy had a search for lower electronic states. rev-vdW-DF2's also tested for a magnet, and the other methods have spin only where it found one. Wavenumbers are with the slab held still, so by the reduced mass the stretch of a bond to one of its atoms is too low, by up to about half where that atom is much the lighter. Reactants and products are each at their lowest found, and apart, from runs that aren't among those timed here. For a metal complex that any cycle doses, a whole silane, H2, O2, O3 and N2O, that is only among the forms in which it lands from the gas. Atoms count as bonded within 1.22 times the sum of their covalent radii plus 0.1 Å, and hollows of different stacking aren't told apart.", "search": "The learned potential PET-MAD began 36 scans and 80 guesses with the bonds half made, and refined the lowest, which it also tried at 24 other places. Another learned potential climbed from 32 copies of the lowest tops. DFT tried 2 of the lowest paths, and a lower one may exist. Moves between sites and conformers are taken to be faster than the step. One calculator jumped between all these structures, which is the likely cause of any warning on its trajectory's energy.", "known_errors": ["Against 15 barriers of small molecules on Ru, Rh, Ir and NiAl, derived from measurements (three are those of functionals that match molecular beams, one of them RPBE), the mean absolute error was 0.41 eV (46% of the mean size) in rev-vdW-DF2, 0.50 (55%) in r²SCAN+rVV10, 0.35 (39%) in optB88-vdW and 0.16 (18%) in RPBE. On average rev-vdW-DF2 put the 7 from the gas 0.56 eV (77%) too low, the 5 splittings on the surface 0.29 eV (31%) too low and the 3 recombinations 0.28 eV (22%) too high. In rev-vdW-DF2, 29 differences between them of over 0.2 eV (0.87 on average) were 58% off, and 86% had the right sign. So rev-vdW-DF2 missed our pass mark (0.2 eV and 25%, with differences under 50% off and 85% right in sign). RPBE met it. Trends between faces are barely tested. No measured case had a halogen, a precursor or a large ligand, or was on Mo or a silicide.", "In all 26 whole reactions that were checked against tabulated enthalpies (of metal halides, carbonyls and RuO₄), all four methods put the way from the gaseous precursor to the film too far uphill, by a mean 1.6 to 1.9 eV a molecule (47% to 57% of the mean size). Their spread doesn't show this error, and how it's shared among the steps is unknown.", "A random 162 steps were searched again on PET-MAD alone, about three times as hard and from another seed. In rev-vdW-DF2 its top was over 0.1 eV lower (about 14% of a typical barrier) in 24, and that much higher in 11. Only 10 of the lower ones were converged saddles that lead to the products, and those were at most 0.5 eV lower.", "As a test of the program alone, VASP made r²SCAN+rVV10 single points on the same structures for 1099 steps of smaller fragments without spin. Its barriers differed from our DFT code's by a mean 0.004 eV (0.6% of their mean size), and by at most 0.03."], "outcome": "On the lowest proposed path DFT couldn't converge this step's saddle, so the barrier is only an estimate, which may be too high or too low. The top is no stationary point: DFT relaxed it with its reacting coordinates held where PET-MAD's path was highest, and with springs on any other bond within the adsorbate that was about to part. Its distances from the slab were held too, as a first relaxation slid away from that point or was otherwise unsound. ", "in_rev-vdW-DF2": {"apart": {"Al(CH3)3*": "Al to 3 Mo; C to 1 Mo (×3)", "MoBr4*": "Mo to 3 Mo; Br to 3 Mo (×3); Br to 2 Mo", "Al(CH3)3Br*": "Br to 3 Mo; C to 1 Mo"}, "at_the_top": {"bonds_to_the_slab_Å": {"Al1–Mo(s)": [2.67, 2.85, 3.16, 3.22], "C10–Mo(s)": [2.31, 2.5], "H13–Mo(s)": [2.03], "Mo14–Mo(s)": [2.48, 2.53, 2.66], "Br15–Mo(s)": [2.68, 2.71, 2.96], "Br16–Mo(s)": [2.71, 2.75], "Br17–Mo(s)": [2.71, 2.79, 3.05], "Br18–Mo(s)": [2.68, 2.78, 3.02]}, "own_bonds_Å": {"Al1–C2": 2.0, "Al1–C6": 1.99, "Al1–C10": 2.42, "C10–H13": 1.15, "Mo14–Br15": 3.08, "Mo14–Br16": 2.78, "Mo14–Br17": 2.75, "Mo14–Br18": 2.66}, "bader_charge_e": -1.84, "bader_charges_e": {"Al1": 1.82, "C2": -0.69, "C6": -0.69, "C10": -0.55, "Mo14": 0.45, "Br15": -0.52, "Br16": -0.51, "Br17": -0.53, "Br18": -0.51}, "work_function_eV": {"clean": 4.84, "with_it": 4.19}, "d_band_centre_of_the_bonded_atoms_when_clean_eV": -0.21, "largest_move_of_a_slab_atom_Å": 0.13}}, "notes": ["MoBr3* has no energy, as it relaxed to MoBr* + 2 Br*."], "doubts": ["Some of these results are doubtful; see the notes after them."], "notes_on_the_results": {"doubts": ["Al(CH3)3Br* has a pose 1.26 eV lower in rev-vdW-DF2 that counts as broken, though its Al–C distance is only 2.76 Å, so its energy depends on where a bond is taken to end."]}, "run_times": ["a search for a fragment's poses with the learned potential PET-MAD (77 atoms): 574 s on 16 vCPUs (AMD EPYC).", "a search for a step's saddles with the learned potential PET-MAD (82 atoms): 2,972 s on 16 vCPUs (Intel Xeon).", "rev-vdW-DF2 search for a saddle and its ends in our DFT code, with the learned potential PET-MAD choosing the steps, 2 runs (82 atoms): 1,005 to 3,999 s each on 16 vCPUs (AMD EPYC, Intel Xeon).", "rev-vdW-DF2 relaxation of a slab in our DFT code (64 atoms): 29 s on 16 vCPUs (AMD EPYC).", "rev-vdW-DF2 single point on a slab in our DFT code, with a search for lower electronic states, 3 runs (64 to 82 atoms): 20 to 570 s each on 16 vCPUs (AMD EPYC, Intel Xeon).", "r²SCAN+rVV10 single point on a slab in our DFT code, with a search for lower electronic states, 2 runs (64 to 82 atoms): 166 to 320 s each on 16 vCPUs (AMD EPYC).", "optB88-vdW single point on a slab in our DFT code, with a search for lower electronic states, 2 runs (64 to 82 atoms): 41 to 102 s each on 16 vCPUs (AMD EPYC, Intel Xeon).", "RPBE single point on a slab in our DFT code, with a search for lower electronic states, 2 runs (64 to 82 atoms): 45 to 86 s each on 16 vCPUs (AMD EPYC, Intel Xeon).", "searches for saddles and their ends with a learned potential, and not DFT (82 atoms): 57 s on one shared H100.", "rev-vdW-DF2 relaxation of a held top in our DFT code, with the learned potential PET-MAD choosing the steps (82 atoms): 98 s on 16 vCPUs (Intel Xeon).", "rev-vdW-DF2 force constants of an adsorbate by finite differences in our DFT code, 3 runs (82 atoms): 632 to 1,722 s each on 16 vCPUs (AMD EPYC, Intel Xeon)."]}